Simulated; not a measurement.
{"formula": "Rb4As3", "space_group": "Cmcm", "property": "band gap", "method": {"name": "HSE06, without phonons or spin–orbit coupling", "program": "dft", "known_error": "We have no test on such magnets, and in our tests on 44 magnetic insulators of 3d metals HSE06 missed the measured gap by 0.7 eV on average."}, "notes": ["Whether the gap is direct is judged in the zone of the magnetic cell, which is twice as large as the crystal's primitive cell and folds its bands.", "The remaining notes are on the crystal's structure and ground state.", "r²SCAN+rVV10 can choose the wrong magnetic order, or give one to a crystal that really has none."], "values": {"band_gap_eV": 0.71, "gap_type": "direct", "least_direct_gap_eV": 0.71, "sizes_of_the_largest_moments_within_atomic_spheres_μB": {"As": 0.14}}, "structure": {"cell": {"a": 5.354, "b": 11.934, "c": 15.765}, "sites": [["Rb", "4a", 0, 0, 0], ["Rb", "4c", 0, 0.0241, 0.25], ["Rb", "8f", 0, 0.3096, 0.1096], ["As", "4c", 0, 0.7226, 0.25], ["As", "8f", 0, 0.3835, 0.6196]], "relaxed_in": "r²SCAN+rVV10", "starting_structure": "a calculated one, made by putting other elements into a structure from the Materials Project or the Crystallography Open Database and relaxing it with the learned potential PET-OMat"}, "ground_state": {"method": "r²SCAN+rVV10", "program": "dft", "energy_above_hull_meV_per_atom": 3, "band_gap_eV": 0.31, "magnetic_order": "antiferromagnetic"}, "run_times": {"this_property": ["HSE06 single point with band energies (28 atoms, 6 k-points, bands at 8 k-points, spin-polarised): 95 s on 32 vCPUs (AMD EPYC)."]}}